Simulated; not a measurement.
{"formula": "RbBeSnCl5", "space_group": "C2/c", "property": "Bader charges", "method": {"name": "r²SCAN+rVV10, with Bader's analysis of the density", "program": "our DFT code", "known_error": "In our tests on over 100 crystals, our DFT code's and VASP's mean charges of an element differed by 0.01 e in the median, and by about 0.3 e at most, in perchlorates, where our DFT code's match a calculation with all the electrons."}, "notes": ["Sites are numbered by element in the order of the structure's list, and are given only where an element's atoms differ by 0.05 e or more.", "A Bader charge is not an oxidation state: in a salt it's usually smaller, and in an alloy it also counts how the atoms share the space.", "Our own script averages the atoms' charges, and gives any maximum of the density on a bond between two like atoms of a non-metal or metalloid to those atoms.", "The values leave out spin–orbit coupling.", "The remaining notes are on the crystal's structure and ground state.", "The gap of a halide in r²SCAN+rVV10 is typically 25 to 35% too narrow, by our tests."], "values": {"mean_charges_e": {"Rb": 0.88, "Be": 1.73, "Sn": 1.37, "Cl": -0.79}, "charges_of_unlike_sites_e": {"Cl1": -0.7, "Cl2": -0.82, "Cl3": -0.82}, "mean_basin_volumes_Å3": {"Rb": 28.9, "Be": 1.9, "Sn": 22.7, "Cl": 34.1}}, "structure": {"cell": {"a": 8.85, "b": 12.005, "c": 9.508, "beta": 115.33}, "sites": [["Rb", "4e", 0, 0.362, 0.25], ["Be", "4e", 0, 0.6905, 0.25], ["Sn", "4a", 0, 0, 0], ["Cl", "4e", 0, 0.1037, 0.25], ["Cl", "8f", 0.1162, 0.2151, 0.6479], ["Cl", "8f", 0.1667, 0.4082, 0.9243]], "relaxed_in": "r²SCAN+rVV10", "starting_structure": "a calculated one from the Alexandria database"}, "ground_state": {"method": "r²SCAN+rVV10", "program": "our DFT code", "energy_above_hull_meV_per_atom": 75, "magnetic_order": "none"}, "run_times": {"this_property": ["Our DFT code, r²SCAN+rVV10 single point with Bader charges (16 atoms, 100 k-points): 46 s on 16 vCPUs (Intel Xeon)."]}}